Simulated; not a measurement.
{"formula": "LuTiO3Br", "space_group": "C2/m", "property": "band gap", "method": {"name": "HSE06, without phonons or spin–orbit coupling, but for the values that name the coupling", "program": "dft"}, "notes": ["Coordinates of k are in the reciprocal axes of the conventional cell."], "values": {"band_gap_eV": 4.17, "gap_type": "direct", "valence_top_at": "zone-boundary point k = (1, 0, 0)", "conduction_bottom_at": "zone-boundary point k = (1, 0, 0)", "least_direct_gap_eV": 4.17, "band_gap_with_spin_orbit_eV": 4.08}, "structure": {"cell": {"a": 9.829, "b": 3.868, "c": 10.005, "beta": 106.6}, "sites": [["Lu", "4i", 0.225, 0, 0.2159], ["Ti", "4i", 0.3817, 0, 0.5692], ["O", "4i", 0.1691, 0, 0.4361], ["O", "4i", 0.3441, 0, 0.7412], ["O", "4i", 0.4225, 0, 0.3779], ["Br", "4i", 0.1093, 0, 0.901]], "relaxed_in": "r²SCAN", "starting_structure": "a calculated one, made by putting other elements into a structure from the Materials Project or the Crystallography Open Database and relaxing it with the learned potential PET-OMat"}, "ground_state": {"method": "r²SCAN", "program": "dft", "energy_above_hull_meV_per_atom": 0, "band_gap_eV": 3.1, "magnetic_order": "none"}, "notes_on_the_results": {"notes": ["The gap with spin–orbit coupling is HSE06's, less the 0.09 eV that the coupling takes from the gap in r²SCAN on this structure."], "on_the_method": {"known_error": "In our tests on 35 oxides of early transition metals to which it gave over 4 eV, HSE06's gap was always wider than the measured one, mostly an edge of absorption, by 1.0 eV on average."}}, "run_times": {"this_property": ["HSE06 single point with band energies (12 atoms, 30 k-points, bands at 5 k-points): 20 s on 16 vCPUs (AMD EPYC).", "r²SCAN+SOC single point with band energies (12 atoms, 48 k-points, with a search for the band edges over many further k-points): 17 s on 16 vCPUs (AMD EPYC).", "Together these used 9.9 vCPU-minutes.", "Of these, the runs added for a study of the band edges with spin–orbit coupling (methods run: r²SCAN+SOC) used 4.5 vCPU-minutes.", "A calculation may also rest on runs that weren't added for it."]}}